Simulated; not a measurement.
{"material": "amorphous GeO₂", "defect": "Ti in place of Ge", "method": "These results are calculated by density functional theory, in the hybrid HSE06 unless a key names another functional. The film is modelled by 6 periodic cells, with no surface, which were chosen from 11 for a low energy and a wide gap. First the learned potential PET-MAD-S 1.6 quenched them from the melt at about 60 K/ps, with springs to keep hot anions from pairing. r²SCAN then aged each by keeping whichever of over 100 local disturbances lowered it, and r²SCAN+rVV10 relaxed it to zero stress. Plain r²SCAN then relaxed its atoms once more. Each site is a random Ge atom of a cell. The film only relaxes about the defect, and isn't melted or annealed with it, so an impurity that was there during growth may be bonded otherwise. Our plane-wave PAW DFT code relaxed each charge at fixed volume and spin, first in r²SCAN (500 eV) from distorted starts and from the neighbouring charges' structures, and then in HSE06 (450 eV) from the best of those, at the k-point (¼, ¼, ¼), with Γ too for the band edges. Spin–orbit coupling and zero-point motion are left out. Charged cells have Kumagai and Oba's correction, and vertical levels that of Gake et al., both in our own code, with the film's dielectric constants from perturbation theory in r²SCAN, at Γ in one to three of its cells.", "known_error": "In our tests, mostly on vacancies, H and main-group guests in oxides and nitrides, a site's thermodynamic level in HSE06 moved by 0.05 eV in VASP at the same structures (root mean square), by 0.2 in a cell four times as large, and by 0.2 with 60% more starts, which moved a mean of six sites by 0.1. Most hardly moved, and a few by 1 eV or more. Those starts moved HSE06's vertical levels by 0.4 eV, and formation energies in both HSE06 and r²SCAN by 0.2, apart from two sites in Si₃N₄. Where we compared them, HSE06's gaps of such cells lay from about 1.5 eV under measured ones (SiO₂ and AlN) to about 1 over (Nb₂O₅), so whether a level near an edge is in a real film's gap isn't settled.", "check_against_measurements": "In HSE06, eleven vertical levels in amorphous oxides were 0.9 eV from measured absorption, photoemission and detrapping energies (root mean square), which misses our bar of 0.6, though an absorption also has the attraction that these leave out. The error in a change was 1.2 eV, against 2.1 for predicting none. HSE06's thermodynamic levels in two silicate glasses failed against redox potentials in melts: under 80% of pairs were in order, and changes were worse than predicting none. A melt compensates each charge and these cells don't, and the errors follow the defect's charge, by about 1 eV for each unit.", "definitions": "A level is the Fermi level at which two relaxed charges are equal in energy, whatever barrier lies between them. A vertical level keeps the atoms of its first charge, and has no attraction between electron and hole. Each method's edges are its own highest filled and lowest empty levels of the same cell with nothing added. They can be tail states, and they and the film's own traps can lie on the miscoordinated atoms that a fast quench leaves. U is the level at which a charge gains an electron less that at which it loses one. It is given only at sites where every carrier is on or beside the defect, and the spin on the Ti changes in both steps with no bond between anions made or broken, so its mean needn't be the difference of the mean levels. A carrier counts as spread if under about half of it lies in a sphere of 15 atoms' volume. So small a cell can't hold a shallow, hydrogen-like state. A state with no unpaired electron is spin-restricted. Each method has its own state of each charge, which is the lowest that it found, except that one with a spread carrier has to be 0.7 eV lower to count, and one with a carrier trapped elsewhere 0.5 eV. Charges that weren't tried can be lower, as the film itself can trap further carriers. A bond is any contact within 0.45 Å of the covalent radii's sum that no third atom bridges at over 80°. Formation energies have the Fermi level at the method's own valence edge, and exchange atoms with ω-Ti and Ge. They leave out what the glass itself gained, where undoing the defect shows a gain. If the Ti held all the change, its formal valence would be the charge plus 4. An atom's spin or share is that in its Voronoi cell.", "charges_tried": ["+1", "0", "−1", "−2"], "site": "4 of 6", "place_angstrom": [0.94, 2.29, 9.94], "bonds_of_the_Ge_that_was_there_in_r2scan": "O at 1.73, O at 1.75, O at 1.75, O at 1.76 Å", "the_host_cells_atoms_by_number_of_bonds_in_r2scan": {"Ge": {"4": 35, "5": 1}, "O": {"2": 71, "3": 1}}, "structure_before_relaxing_made_from_the_r2scan_host": {"lattice_angstrom": [[11.869, 0.055, -0.05], [0.055, 12.059, -0.165], [-0.05, -0.165, 12.231]], "positions_angstrom": {"Ge1": [2.55, 2.88, 2.69], "Ge2": [0.16, 8.13, 9.55], "Ge3": [2.22, 9.86, 6.77], "Ge4": [2.23, 8.12, 4.3], "Ge5": [9.19, 2.96, 6.04], "Ge6": [11.21, 7.44, 3.66], "Ge7": [11.16, 3.97, 8.07], "Ge8": [5.9, 1.23, 11.0], "Ge9": [8.82, 8.25, 9.52], "Ge10": [4.68, 5.85, 8.45], "Ge11": [6.89, 10.37, 10.67], "Ge12": [6.5, 4.24, 6.69], "Ge13": [1.86, 4.73, -0.04], "Ge14": [11.54, 9.73, 1.49], "Ge15": [11.7, 7.22, 0.14], "Ge16": [7.9, 3.45, 0.23], "Ge17": [6.11, 8.48, 0.77], "Ge18": [5.13, 2.55, 4.39], "Ge19": [2.1, 11.96, 1.6], "Ge20": [2.7, 9.53, 9.87], "Ge21": [6.92, 7.27, 6.94], "Ge22": [1.34, 5.29, 4.46], "Ge23": [8.05, 2.07, 3.3], "Ge24": [4.08, 11.91, 5.46], "Ge25": [1.48, 6.04, 7.77], "Ge26": [4.33, 10.14, 2.8], "Ge27": [8.66, 8.74, 4.87], "Ge28": [9.0, 0.45, 7.82], "Ge29": [9.6, 11.22, 3.54], "Ge30": [2.97, 0.39, 11.22], "Ge31": [4.07, 6.73, 11.26], "Ge32": [6.05, 11.85, 8.08], "Ge33": [10.84, 10.35, 6.32], "Ge34": [8.56, 6.64, -0.04], "Ge35": [9.85, 2.2, 10.27], "O36": [4.37, 1.22, 11.84], "O37": [3.28, 5.21, 11.53], "O38": [9.49, 7.68, 3.72], "O39": [2.87, 8.48, 5.87], "O40": [5.21, 7.05, 7.27], "O41": [9.08, 0.69, 3.06], "O42": [11.48, 9.03, -0.09], "O43": [8.48, 9.67, 10.5], "O44": [2.34, 1.27, 9.86], "O45": [1.59, 5.37, 6.18], "O46": [4.82, 11.51, 6.96], "O47": [8.25, 10.3, 4.19], "O48": [10.06, 11.11, 7.69], "O49": [2.01, 1.22, 2.9], "O50": [0.86, 10.82, 2.06], "O51": [10.17, 6.46, 0.57], "O52": [7.54, 5.65, 6.63], "O53": [7.71, 5.16, 0.26], "O54": [5.86, 9.32, 11.59], "O55": [7.14, 8.13, 5.43], "O56": [6.97, 11.96, 11.39], "O57": [2.97, 5.57, 8.55], "O58": [11.41, 1.43, 10.43], "O59": [11.81, 8.03, 2.08], "O60": [10.42, 8.44, 8.9], "O61": [5.25, 6.39, 10.01], "O62": [7.65, 2.96, 6.9], "O63": [6.16, 10.44, 9.09], "O64": [4.88, 11.04, 4.17], "O65": [0.99, 5.97, 0.82], "O66": [6.55, 1.58, 4.04], "O67": [5.6, 1.16, 9.27], "O68": [3.53, 10.83, 10.68], "O69": [0.2, 6.82, 10.7], "O70": [10.42, 4.11, 6.49], "O71": [7.63, 2.86, 1.83], "O72": [0.49, 8.37, 4.62], "O73": [2.22, 3.44, 1.09], "O74": [8.57, 6.8, 10.47], "O75": [0.52, 10.03, 7.06], "O76": [4.27, 3.02, 2.95], "O77": [3.05, 8.03, 10.7], "O78": [5.58, 4.02, 5.22], "O79": [4.06, 1.57, 5.38], "O80": [1.22, 7.71, 8.17], "O81": [4.9, 7.24, 0.55], "O82": [5.77, 9.34, 2.24], "O83": [9.91, 8.88, 6.08], "O84": [9.36, 2.65, 11.87], "O85": [0.59, 2.75, 8.27], "O86": [3.69, 11.22, 1.59], "O87": [1.74, 0.5, 0.17], "O88": [1.66, 3.67, 3.96], "O89": [2.48, 11.26, 5.71], "O90": [5.43, 4.32, 8.06], "O91": [10.85, 11.23, 4.78], "O92": [9.81, 1.43, 6.62], "O93": [7.74, 8.15, 8.17], "O94": [8.78, 1.07, 9.45], "O95": [2.99, 9.04, 3.05], "O96": [2.46, 6.46, 3.79], "O97": [8.94, 3.17, 4.34], "O98": [7.73, 7.87, 0.89], "O99": [10.05, 10.32, 2.1], "O100": [0.96, 9.63, 10.01], "O101": [9.92, 3.64, 9.26], "O102": [11.85, 5.51, 8.38], "O103": [7.47, 12.08, 7.09], "O104": [0.98, 3.76, 10.89], "O105": [3.17, 9.77, 8.22], "O106": [11.57, 5.76, 3.92], "O107": [6.6, 2.77, 11.36], "Ti108": [0.94, 2.29, 9.94]}}, "gap_in_hse06_ev": 5.14, "gap_in_r2scan_ev": 3.87, "levels": [{"charges": "+1/0", "above_valence_edge_in_hse06_ev": 0.05, "below_conduction_edge_in_hse06_ev": 5.09, "above_valence_edge_in_r2scan_ev": -0.23, "notes_on_hse06": ["Here the spin changes on the atoms beside the Ti, and hardly on the Ti itself."]}, {"charges": "0/−1", "above_valence_edge_in_hse06_ev": 5.29, "below_conduction_edge_in_hse06_ev": -0.15, "above_valence_edge_in_r2scan_ev": 4.22, "notes_on_hse06": ["Here it lies above the conduction edge, so charge −1 is at best metastable.", "Here a carrier lies mainly on the film's atoms beyond the defect's first neighbours at charge −1, in a trap that the film has anyway or that the defect made."]}, {"charges": "−1/−2", "above_valence_edge_in_hse06_ev": 4.03, "below_conduction_edge_in_hse06_ev": 1.11, "above_valence_edge_in_r2scan_ev": 3.17, "notes_on_hse06": ["Here a carrier lies mainly on the film's atoms beyond the defect's first neighbours at charge −1 and −2, in a trap that the film has anyway or that the defect made."]}, {"charges": "0/−2", "above_valence_edge_in_hse06_ev": 4.66, "below_conduction_edge_in_hse06_ev": 0.48, "above_valence_edge_in_r2scan_ev": 3.69, "notes_on_hse06": ["Here a carrier lies mainly on the film's atoms beyond the defect's first neighbours at charge −2, in a trap that the film has anyway or that the defect made."]}], "vertical_levels": [{"from_charge": "+1", "to_charge": "0", "above_valence_edge_in_hse06_ev": 1.6, "below_conduction_edge_in_hse06_ev": 3.53}], "states_in_hse06": [{"charge": "+1", "unpaired_electrons": 1, "carriers": "on or beside the defect", "lowest_of_the_charges_tried_at_fermi_levels": "below 0.05 eV", "formation_energy_in_r2scan_ev": -4.01, "correction_included_in_hse06_ev": 0.31, "bonds_of_the_added_Ti": "O at 1.77, O at 1.77, O at 1.77, O at 1.97 Å", "atoms_with_most_spin": [{"atom": "O104", "spin": 0.83, "from_the_added_atom_angstrom": 2.0, "bonds": "Ge at 1.86, Ti at 1.97 Å"}, {"atom": "O58", "spin": 0.14, "from_the_added_atom_angstrom": 1.8, "bonds": "Ti at 1.77, Ge at 1.77 Å"}], "other_minima": [{"uncorrected_energy_over_this_in_hse06_ev": -0.37, "unpaired_electrons": 1, "carriers": "some trapped elsewhere in the film"}, {"uncorrected_energy_over_this_in_hse06_ev": 0.08, "unpaired_electrons": 1}], "unpaired_electrons_tried_in_either_method": [1], "starts": {"HSE06": 3, "r²SCAN": 10}, "largest_force_ev_per_angstrom": 0.022, "relaxed_positions_of_atoms_that_moved_over_0.15_angstrom": {"Ge13": [1.9, 4.84, 0.19], "Ge14": [11.41, 9.77, 1.41], "O42": [11.29, 9.0, -0.13], "O44": [2.39, 1.04, 9.76], "O45": [1.41, 5.42, 6.19], "O46": [5.0, 11.4, 6.86], "O48": [10.28, 11.26, 7.69], "O50": [0.78, 10.83, 1.89], "O58": [11.49, 1.72, 10.55], "O61": [5.26, 6.24, 10.04], "O68": [3.54, 10.68, 10.79], "O77": [3.09, 7.93, 10.6], "O85": [0.51, 2.71, 8.15], "O102": [11.95, 5.4, 8.51], "O103": [7.62, 12.03, 7.12], "O104": [1.14, 3.78, 10.95], "Ti108": [1.07, 2.21, 9.75]}}, {"charge": "0", "unpaired_electrons": 0, "lowest_of_the_charges_tried_at_fermi_levels": "above 0.05 eV and below 4.66 eV", "formation_energy_in_r2scan_ev": -4.24, "bonds_of_the_added_Ti": "O at 1.80, O at 1.80, O at 1.80, O at 1.81 Å", "unpaired_electrons_tried_in_either_method": [0], "starts": {"HSE06": 2, "r²SCAN": 8}, "largest_force_ev_per_angstrom": 0.032, "relaxed_positions_of_atoms_that_moved_over_0.15_angstrom": {"O37": [3.35, 5.19, 11.66], "O44": [2.37, 1.07, 9.83], "O68": [3.51, 10.68, 10.8], "O104": [1.16, 3.71, 10.88]}}, {"charge": "−1", "unpaired_electrons": 1, "carriers": "some trapped elsewhere in the film", "formation_energy_in_r2scan_ev": -0.03, "correction_included_in_hse06_ev": 0.25, "bonds_of_the_added_Ti": "O at 1.78, O at 1.80, O at 1.80, O at 1.81 Å", "atoms_with_most_spin": [{"atom": "Ge14", "spin": 0.47, "from_the_added_atom_angstrom": 5.9, "bonds": "O at 1.78, O at 1.89, O at 1.94, O at 2.04 Å"}, {"atom": "O42", "spin": 0.19, "from_the_added_atom_angstrom": 6.4, "bonds": "Ge at 1.87, Ge at 1.94, Ge at 2.19 Å"}, {"atom": "O50", "spin": 0.18, "from_the_added_atom_angstrom": 5.8, "bonds": "Ge at 1.72, Ge at 1.89 Å"}], "other_minima": [{"uncorrected_energy_over_this_in_hse06_ev": 0.55, "unpaired_electrons": 1, "carriers": "on or beside the defect"}], "unpaired_electrons_tried_in_either_method": [1], "starts": {"HSE06": 2, "r²SCAN": 10}, "largest_force_ev_per_angstrom": 0.037, "relaxed_positions_of_atoms_that_moved_over_0.15_angstrom": {"Ge2": [0.1, 8.09, 9.93], "Ge6": [11.27, 7.54, 3.38], "Ge14": [11.44, 9.93, 0.95], "Ge15": [11.58, 7.03, 0.21], "Ge19": [1.97, 11.99, 1.72], "Ge25": [1.41, 6.18, 7.85], "Ge29": [9.6, 11.13, 3.38], "Ge30": [2.98, 0.24, 11.33], "O37": [3.21, 5.25, 11.69], "O39": [2.77, 8.6, 5.91], "O41": [9.05, 0.61, 2.92], "O42": [10.97, 8.67, -0.45], "O44": [2.34, 0.98, 9.89], "O45": [1.22, 5.73, 6.18], "O49": [1.87, 1.28, 3.01], "O51": [10.06, 6.2, 0.55], "O53": [7.54, 5.16, 0.23], "O57": [2.97, 5.57, 8.34], "O59": [11.78, 8.09, 1.76], "O60": [10.46, 8.21, 9.01], "O61": [5.21, 6.19, 10.04], "O65": [0.79, 5.72, 0.96], "O68": [3.51, 10.66, 10.88], "O69": [0.46, 6.66, 10.9], "O72": [0.51, 8.47, 4.37], "O74": [8.39, 6.84, 10.54], "O77": [3.17, 7.94, 10.51], "O79": [4.2, 1.6, 5.5], "O80": [1.18, 7.78, 8.46], "O82": [5.78, 9.5, 2.15], "O86": [3.63, 11.38, 1.71], "O88": [1.74, 3.77, 4.13], "O96": [2.54, 6.52, 3.9], "O97": [9.05, 3.07, 4.29], "O99": [10.02, 10.2, 1.98], "O100": [0.95, 9.59, 10.31], "O102": [11.9, 5.45, 8.51], "O104": [1.16, 3.57, 10.96], "O105": [3.01, 9.96, 8.29], "O106": [11.65, 5.87, 3.71]}}, {"charge": "−2", "unpaired_electrons": 0, "carriers": "some trapped elsewhere in the film", "lowest_of_the_charges_tried_at_fermi_levels": "above 4.66 eV", "formation_energy_in_r2scan_ev": 3.14, "correction_included_in_hse06_ev": 0.93, "bonds_of_the_added_Ti": "O at 1.78, O at 1.80, O at 1.81, O at 1.81 Å", "trapped_pairs": [{"what": "a pair of electrons", "mainly_on": [{"atom": "Ge14", "share": 0.45, "from_the_added_atom_angstrom": 5.5, "bonds": "O at 1.81, O at 1.87 Å"}, {"atom": "O50", "share": 0.17, "from_the_added_atom_angstrom": 5.7, "bonds": "Ge at 1.71, Ge at 1.87 Å"}, {"atom": "O99", "share": 0.1, "from_the_added_atom_angstrom": 6.9, "bonds": "Ge at 1.71, Ge at 1.81 Å"}]}], "unpaired_electrons_tried_in_either_method": [0, 2], "starts": {"HSE06": 2, "r²SCAN": 15}, "largest_force_ev_per_angstrom": 0.03, "relaxed_positions_of_atoms_that_moved_over_0.15_angstrom": {"Ge1": [2.57, 3.0, 2.87], "Ge2": [0.01, 7.89, 9.92], "Ge3": [2.13, 10.05, 6.77], "Ge4": [2.17, 8.29, 4.19], "Ge6": [11.19, 7.55, 3.18], "Ge9": [9.06, 8.09, 9.81], "Ge11": [7.08, 10.33, 10.56], "Ge12": [6.64, 4.31, 6.76], "Ge13": [1.75, 4.62, 0.09], "Ge14": [11.42, 10.31, 0.93], "Ge15": [11.37, 6.83, 0.09], "Ge16": [7.72, 3.44, 0.24], "Ge18": [5.22, 2.64, 4.51], "Ge19": [2.0, 12.13, 1.74], "Ge20": [2.52, 9.35, 9.86], "Ge21": [7.11, 7.31, 7.16], "Ge22": [1.27, 5.5, 4.46], "Ge26": [4.33, 10.32, 2.75], "Ge30": [2.94, 0.1, 11.31], "Ge34": [8.29, 6.52, 0.01], "O36": [4.38, 0.94, 11.8], "O37": [3.1, 5.43, 12.05], "O39": [2.67, 8.68, 5.81], "O40": [5.4, 7.07, 7.52], "O41": [8.99, 0.58, 2.99], "O42": [10.53, 8.14, -1.0], "O43": [8.67, 9.7, 10.47], "O44": [2.29, 0.81, 9.85], "O45": [1.16, 5.83, 6.15], "O49": [2.01, 1.36, 3.09], "O50": [0.74, 11.06, 2.18], "O51": [9.84, 6.03, 0.54], "O52": [7.7, 5.68, 6.8], "O53": [7.3, 5.11, 0.31], "O54": [6.02, 9.32, 11.49], "O55": [7.25, 8.04, 5.56], "O56": [7.07, 11.93, 11.28], "O57": [3.07, 5.48, 8.18], "O58": [11.31, 1.5, 10.53], "O59": [11.61, 7.95, 1.51], "O60": [10.49, 7.96, 8.78], "O61": [5.11, 5.94, 10.22], "O64": [4.83, 11.2, 4.16], "O65": [0.41, 5.35, 0.85], "O68": [3.33, 10.48, 10.94], "O69": [0.65, 6.63, 11.02], "O72": [0.43, 8.56, 4.11], "O73": [2.32, 3.43, 1.24], "O74": [8.14, 6.77, 10.56], "O76": [4.3, 3.09, 3.12], "O77": [3.32, 7.86, 10.25], "O78": [5.72, 4.13, 5.27], "O79": [4.21, 1.67, 5.57], "O80": [1.26, 7.71, 8.49], "O81": [4.77, 7.5, 0.55], "O82": [5.79, 9.62, 2.12], "O84": [9.21, 2.8, 11.8], "O85": [0.54, 2.59, 8.24], "O86": [3.61, 11.44, 1.64], "O88": [1.75, 3.87, 4.14], "O89": [2.46, 11.48, 5.78], "O91": [10.68, 11.35, 4.86], "O93": [7.91, 8.18, 8.38], "O96": [2.49, 6.61, 3.84], "O97": [9.09, 3.06, 4.3], "O98": [7.6, 7.79, 1.01], "O99": [10.14, 10.19, 2.2], "O100": [0.84, 9.41, 10.33], "O102": [12.07, 5.35, 8.56], "O104": [1.42, 3.5, 10.88], "O105": [2.94, 10.0, 8.29], "O106": [11.61, 5.91, 3.66], "O107": [6.45, 2.66, 11.41], "Ti108": [1.01, 2.07, 9.92]}}]}